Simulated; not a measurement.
{"formula": "WMo2", "space_group": "C2/m", "property": "optical response and colour of a metal", "method": {"name": "r²SCAN", "program": "dft", "known_error": "In our tests on 21 metals, its reflectance near 633 nm missed the measured one by 4 percentage points in the median, but by 19 to 28 in copper, TiN and AuAl₂, and in an earlier test by 38 in VN."}, "notes": ["The spectrum is that of independent particles, without local fields or spin–orbit coupling. The free electrons' damping isn't calculated, but taken as 0.1 eV. The transitions between bands are smeared by 0.1 eV, and their lifetimes, which would smooth peaks and dips, are left out.", "A reflectance is a flat surface's at normal incidence, and the colour is that of its mirror reflection in daylight. They and ε are means over polarisations. The film is free-standing and has that mean ε, and the sunlight is AM1.5G. The sphere is far smaller than the wavelength, and a value for a range is a mean over photon energy.", "The lowest plasmon is taken as the first energy at which ε₁ rises through zero with an ε₂ under 2, or under 5 if that zero is sharp. The strongest peak of energy loss can lie far higher. Over 8 eV ε₁ often grazes zero, so the plasmon can be many eV wide, and another zero could have counted. Its energy hasn't been tested against measurement."], "structure": {"cell": {"a": 9.983, "b": 3.156, "c": 6.314, "beta": 108.43}, "sites": [["W", "4i", 0.1663, 0, 0.0835], ["Mo", "4i", 0.167, 0, 0.5833], ["Mo", "4i", 0.4994, 0, 0.2501]], "relaxed_in": "r²SCAN", "starting_structure": "a calculated one from the Alexandria database"}, "values": {"unscreened_plasma_energy_of_free_electrons_eV": 7.79, "polarisation_of_plasmon_and_onset": "none, as they are those of the mean ε", "lowest_plasmon_eV": 10.89, "interband_onset_eV": null, "reflectance_percent": {"450 nm": 59, "550 nm": 57, "633 nm": 58, "650 nm": 58}, "permittivity_at_633_nm": {"ε1": 3.3, "ε2": 30}, "interband_ε2": {"0.5 eV": 20, "0.75 eV": 23, "1 eV": 21, "1.25 eV": 18, "1.5 eV": 20, "2 eV": 29, "3 eV": 24, "5 eV": 26}, "colour_CIELAB": {"L*": 80, "a*": 1, "b*": -1, "C*": 1}, "sunlight_absorbed_by_an_opaque_piece_percent": 35, "daylight_through_a_10_nm_film_percent": 15, "width_of_hyperbolic_range_eV": 0.0, "absorption_of_a_small_sphere_in_water_um2_per_um3": {"400 to 700 nm": 9.1, "700 to 1350 nm": 4.9}, "mean_interband_ε2_from_800_to_2500_nm": 20}, "ground_state": {"method": "r²SCAN", "program": "dft", "energy_above_hull_meV_per_atom": 9, "magnetic_order": "none"}, "notes_on_the_results": {"notes": ["The mean ε₁ first rises through zero at 1.49 eV, but with an ε₂ of 22 that is too damped to count as a plasmon. The lowest zero that is sharp, or has little loss, is the plasmon at 10.89 eV.", "Up to 8 eV, the mean ε₂ of the transitions between bands has local peaks of 30 at 1.9 eV and 27 at 4.8 eV. It is already over 1 at 0.3 eV, the lowest energy that is looked at, so no onset is given. A clear window, in which it stays under 1 just above the plasmon, is looked for only where the plasmon lies under 5 eV.", "Between 0.5 and 5 eV, a small sphere of it in water absorbs with its most prominent peak at 1.44 eV, where its cross-section for each volume is 7.2 μm² per μm³ and ε is −2.5 + 21i. By 5 eV that cross-section has risen further, to 20. The sphere's plasmon needs ε₁ near −3.5 and a small ε₂.", "From 3.35 eV to 3.51 eV, ε₁ is negative for one polarisation and positive for another, and that is the widest of several such stretches. But to count as hyperbolic it has to be larger in size than ε₂ in both, and no such range is 0.05 eV wide. Within that stretch it comes nearest at 3.46 eV, where ε is −0.35 + 20i at 34° from c and 0.32 + 21i at 53° from a."]}, "run_times": {"this_property": ["r²SCAN single point with independent-particle optics (6 atoms, 756 k-points, 104 bands, k·p interpolation between the k-points): 5.3 min on 4 vCPUs (Intel Xeon)."]}}